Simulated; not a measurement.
{"formula": "GeTe", "space_group": "R3m", "property": "the volume at which its energy is least, and the bulk modulus", "method": {"name": "AFQMC on the volume, starting from the crystal as relaxed in r²SCAN+rVV10", "program": "Our DFT code; VASP 6.6.1", "by_quantity": ["bulk modulus: AFQMC, under hydrostatic pressure; in a supercell of 8 atoms, carried to the infinite crystal by the RPA", "volume: AFQMC; in a supercell of 8 atoms, carried to the infinite crystal by the RPA"], "in_general": "Auxiliary-field quantum Monte Carlo (AFQMC), without a constraint, in a supercell of up to 168 electrons, carried to the infinite crystal by Hartree–Fock and the random-phase approximation (RPA). It takes three volumes, without vibrations. For twelve simple crystals its volumes lay 0.9% above the measurements in Goldzak et al. (2022) on average, and r²SCAN's 1.2%. Its bulk moduli missed by 2% (at most 8%), and r²SCAN's by 3%. Our DFT code does the random walk, with harder atomic datasets than a ground state's, at their own cutoff. VASP gives Hartree–Fock and the RPA. Our own scripts choose the supercells, extrapolate in the basis and the k-mesh, and add the parts.", "caveats": ["Our DFT code calculated the energy by auxiliary-field quantum Monte Carlo (AFQMC) at 24.57, 27.16 and 30.01 Å³ per atom, in a supercell of 8 atoms at one k-point, with a basis made from PBEsol's orbitals. VASP carried it to the infinite crystal by the random-phase approximation (RPA) on Hartree–Fock orbitals. The cell's shape changes as it does under a slight pressure in r²SCAN+rVV10. At each volume, r²SCAN+rVV10 relaxed the atoms.", "The errors are judged from the walk's noise, and from our tests on other crystals against measurements and in larger supercells."]}, "notes": ["Our DFT code calculated the energy by auxiliary-field quantum Monte Carlo (AFQMC) at 24.57, 27.16 and 30.01 Å³ per atom, in a supercell of 8 atoms at one k-point, with a basis made from PBEsol's orbitals. VASP carried it to the infinite crystal by the random-phase approximation (RPA) on Hartree–Fock orbitals. The cell's shape changes as it does under a slight pressure in r²SCAN+rVV10. At each volume, r²SCAN+rVV10 relaxed the atoms.", "The errors are judged from the walk's noise, and from our tests on other crystals against measurements and in larger supercells. The curve's shape is r²SCAN+rVV10's: the volume takes only its slope from AFQMC, and the bulk modulus its curvature too."], "structure": {"cell": {"a": 4.172, "c": 10.81}, "sites": [["Ge", "3a", 0, 0, 0], ["Te", "3a", 0, 0, 0.4677]], "relaxed_in": "r²SCAN+rVV10", "starting_structure": "a calculated one from the Materials Project"}, "values": {"volume_by_AFQMC_in_Å³_per_atom": 27.85, "correction_by_AFQMC_to_the_volume_in_%": 2.5, "bulk_modulus_by_AFQMC_in_GPa": 35}, "notes_on_the_results": {"notes": ["Volume by AFQMC: 27.85 ± 0.38 Å³ per atom, with the atoms at rest, which is 2.5% larger than r²SCAN+rVV10's 27.16.", "Bulk modulus by AFQMC: 35 ± 5 GPa, at that volume. On the same path r²SCAN+rVV10 gives 35 GPa, at its own volume.", "From the smallest volume to the largest, AFQMC's energy changes by −39 meV per atom, and r²SCAN+rVV10's by −11. Of AFQMC's, Hartree–Fock gives −347, the RPA's correlation 312 and the walk −3.", "Found in the same way, and set against r²SCAN+rVV10's, the volume with Hartree–Fock alone is far over 5% larger, and with the RPA on Hartree–Fock orbitals it is about 2% larger."], "on_the_method": {"uncertainty_of_the_calculation": {"bulk modulus": "5.0 GPa", "volume": "0.38 Å³ per atom"}}}, "run_times": {"this_calculation": ["Our DFT code, PBEsol ground state (2 atoms, 4×4×4 k-mesh): 1 s on 4 vCPUs (AMD EPYC).", "Our DFT code, r²SCAN+rVV10 relaxation in a fixed cell, 5 runs (2 atoms, 9×9×9 k-mesh): from 7 s (1 step) to 23 s (4 steps) on 4 vCPUs, summing to 55 s.", "Our DFT code, free-projection AFQMC energy with its PBEsol orbitals, 3 runs (8 atoms, 1 k-point, 40 correlated electrons, 130 orbitals): from 3.3 min (statistical error of 1.2 meV per atom) to 8.7 min (statistical error of 0.8 meV per atom) on 16 vCPUs, summing to 16 min."]}}